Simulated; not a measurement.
{"formula": "V4ZnAl", "space_group": "P4/mmm", "property": "electric field gradients and quadrupole couplings", "method": {"name": "r²SCAN", "program": "dft", "known_error": "In our tests on 74 crystals, none a known magnet or with a U, 83 quadrupole couplings lay typically 10% from the measured ones, but small ones can be far off, and in four salts with nearly degenerate d orbitals Fe's Mössbauer splittings were mostly 1.6 to 3 times too large."}, "notes": ["The gradients are for atoms at rest. Vzz is the tensor's principal value of largest size. A coupling is the size of eQVzz/h, for the isotope's tabulated quadrupole moment Q (Stone, IAEA, INDC(NDS)-0833, 2021). A site's number counts its element's sites in the structure's order.", "The gradients are those of the magnetic state, whose order, uneven filling of the orbitals or slight distortion can give a site a gradient or an asymmetry that the structure's symmetry forbids. Where it makes a site's atoms differ, the largest is given. An NQR line leaves out the hyperfine field of that order, which would split it.", "The remaining notes are on the crystal's structure and ground state.", "r²SCAN can give a metal moments that are too large, or that the real one lacks, and can choose the wrong order."], "caution": "Some of these results are doubtful; see the notes after them.", "structure": {"cell": {"a": 3.097, "c": 8.744}, "sites": [["V", "2g", 0, 0, 0.3193], ["V", "2h", 0.5, 0.5, 0.1688], ["Zn", "1a", 0, 0, 0], ["Al", "1d", 0.5, 0.5, 0.5]], "relaxed_in": "r²SCAN", "starting_structure": "a calculated one from the Alexandria database"}, "values": {"sites": {"V1": {"Vzz_1e21_V_per_m2": -0.37, "asymmetry": 0.0, "isotope": "51V", "quadrupole_coupling_size_MHz": 0.459, "highest_NQR_line_MHz": 0.098}, "V2": {"Vzz_1e21_V_per_m2": 1.48, "asymmetry": 0.0, "isotope": "51V", "quadrupole_coupling_size_MHz": 1.86, "highest_NQR_line_MHz": 0.398}, "Zn": {"Vzz_1e21_V_per_m2": -3.57, "asymmetry": 0.0, "isotope": "67Zn", "quadrupole_coupling_size_MHz": 10.5, "highest_NQR_line_MHz": 3.16}, "Al": {"Vzz_1e21_V_per_m2": -1.5, "asymmetry": 0.0, "Vzz_axis": "along c (towards a neighbouring V)", "isotope": "27Al", "quadrupole_coupling_size_MHz": 5.32, "highest_NQR_line_MHz": 1.6}}}, "ground_state": {"method": "r²SCAN", "program": "dft", "energy_above_hull_meV_per_atom": 124, "magnetic_order": "antiferromagnetic"}, "notes_on_the_results": {"notes": ["By Löwdin's projections, Al's p orbital along the axis of Vzz holds 0.99 electrons, and the two across it 0.85 each on average. These counts move charge from anions to cations, so they compare only between sites with like neighbours, and to about 0.03 electron. In our tests an imbalance of under 0.2 electron followed the gradient poorly.", "At V1, V2 and Zn, a coarser mesh of k-points may change the gradient by up to a quarter, or by 0.04 × 10²¹ V/m² where it is small."]}, "run_times": {"this_property": ["r²SCAN single point with electric field gradients, 2 runs (12 atoms, spin-polarised): 14 s (484 k-points) and 26 s (1,156 k-points) on 16 vCPUs (AMD EPYC).", "r²SCAN single point (12 atoms, 484 k-points, spin-polarised): 18 s on 16 vCPUs (AMD EPYC).", "Together these used 15 vCPU-minutes."]}}